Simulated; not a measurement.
{"formula": "La5Ga2Te", "space_group": "I4/mcm", "property": "a calculation that gave no result", "of": {"calculation": "magnetocrystalline anisotropy", "settings": {"functional": "r2SCAN", "self-consistent": false}}, "method": {"name": "magnetocrystalline anisotropy, for the crystal as relaxed in r²SCAN", "program": "dft"}, "caution": "The crystal's structure or ground state is in some doubt; see the notes after the results.", "structure": {"cell": {"a": 8.637, "c": 13.355}, "sites": [["La", "4c", 0, 0, 0], ["La", "16l", 0.151, 0.651, 0.1419], ["Ga", "8h", 0.349, 0.849, 0], ["Te", "4a", 0, 0, 0.25]], "relaxed_in": "r²SCAN", "starting_structure": "a calculated one from the Alexandria database"}, "ground_state": {"method": "r²SCAN", "program": "dft", "energy_above_hull_meV_per_atom": 36, "magnetic_order": "ferromagnetic"}, "notes_on_the_results": {"notes": ["The anisotropy is not settled, since the spins' response to spin–orbit coupling could not be solved.", "The remaining notes are on the crystal's structure and ground state.", "DFT often gives a metal weak moments that the real one lacks, so this one's may not be real."]}, "run_times": {"this_calculation": ["r²SCAN single point with force-theorem magnetic anisotropy, stopped by an error (16 atoms, 75 k-points, spin-polarised): 42 s on 16 vCPUs (AMD EPYC)."]}}